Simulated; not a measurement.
{"material": "amorphous Si₂₀Te₅₀S₃₀", "nominal_atomic_percent": {"S": 30.0, "Si": 20.0, "Te": 50.0}, "how_its_cells_were_made": "A learned potential (a NEP) cooled 6 melts of about 100 atoms (starting temperature 1200 K) at 0.7 K/ps, under 0.3 GPa, and another, PET-MAD, annealed them. VASP, in r²SCAN+rVV10 without spin, then relaxed each glass's atoms and volume at 0 K. The melts were cooled under a load, which was chosen to bring six trial glasses near their measured densities. So fast a quench leaves more disorder than a real glass has, and the composition may really crystallise or unmix.", "cell": "Number 3 of 6. One cell's values scatter about the glass's.", "atoms_in_the_cell": {"S": 30, "Si": 20, "Te": 50}, "structure": {"method": "A learned potential's quench, last relaxed in r²SCAN+rVV10 by our DFT code.", "cubic_cell_side_angstrom": 14.92, "positions_angstrom": {"S": [[14.32, 0.29, 7.38], [0.42, 14.65, 4.12], [1.7, 1.57, 12.91], [3.08, 14.83, 0.4], [2.13, 0.37, 9.53], [10.85, 10.78, 9.57], [8.25, 12.63, 10.26], [14.7, 12.59, 9.77], [1.98, 12.81, 6.44], [11.36, 13.51, 11.8], [5.79, 9.98, 11.12], [10.22, 13.84, 0.24], [13.76, 12.02, 6.0], [1.35, 3.14, 1.16], [1.01, 8.63, 13.82], [1.48, 5.13, 13.16], [3.91, 7.18, 12.17], [12.82, 7.66, 8.53], [0.75, 7.23, 10.58], [12.29, 13.07, 3.08], [4.21, 3.32, 14.64], [2.95, 6.53, 0.77], [4.28, 14.18, 12.1], [0.68, 9.52, 7.35], [1.06, 13.0, 13.06], [9.76, 10.96, 13.03], [12.84, 11.96, 14.64], [7.64, 9.91, 8.03], [2.17, 10.3, 10.94], [13.56, 9.55, 11.5]], "Si": [[13.38, 14.91, 3.3], [3.24, 13.62, 10.31], [10.06, 11.96, 11.15], [2.5, 4.58, 0.03], [2.04, 8.15, 6.39], [2.53, 14.55, 13.25], [12.2, 13.54, 1.01], [0.08, 14.66, 9.35], [11.81, 5.82, 9.06], [5.34, 8.71, 12.8], [2.39, 7.01, 13.65], [0.11, 13.73, 6.04], [1.48, 12.31, 11.06], [9.03, 11.44, 8.63], [13.56, 7.63, 10.51], [11.03, 12.54, 13.67], [0.77, 11.08, 5.9], [2.6, 1.9, 14.81], [6.99, 8.79, 9.79], [0.68, 9.0, 11.74]], "Te": [[4.32, 1.77, 7.28], [12.79, 3.87, 7.76], [10.87, 6.56, 0.25], [10.69, 9.79, 1.99], [13.66, 0.66, 0.9], [8.92, 7.91, 11.08], [12.19, 5.81, 11.55], [6.16, 6.55, 1.48], [6.17, 1.64, 2.37], [6.38, 12.99, 1.67], [7.85, 1.54, 11.45], [14.84, 3.42, 9.55], [9.37, 6.09, 8.47], [6.5, 10.28, 1.28], [4.32, 12.9, 3.57], [1.53, 10.35, 3.61], [4.78, 12.59, 8.64], [7.09, 6.72, 5.33], [6.26, 14.88, 7.99], [1.14, 7.6, 4.11], [5.08, 8.15, 4.05], [11.92, 6.76, 4.83], [13.24, 4.9, 3.08], [4.27, 10.18, 14.47], [3.87, 4.15, 3.93], [12.13, 1.6, 4.77], [9.99, 12.66, 6.67], [4.24, 9.39, 6.5], [7.43, 4.06, 12.5], [8.59, 9.84, 3.76], [13.66, 1.27, 10.83], [8.35, 12.53, 4.41], [8.53, 6.29, 2.89], [13.55, 6.57, 1.0], [5.73, 4.19, 5.9], [11.01, 3.8, 14.67], [8.35, 3.59, 0.22], [1.38, 4.57, 5.34], [12.67, 9.13, 3.8], [7.42, 7.43, 13.62], [4.12, 3.13, 9.75], [6.49, 4.53, 9.49], [2.12, 5.89, 7.58], [9.0, 1.88, 7.36], [8.03, 1.07, 4.38], [3.98, 0.79, 3.77], [10.09, 1.92, 9.92], [10.2, 2.1, 2.88], [9.64, 4.39, 6.21], [5.5, 7.06, 8.56]]}}, "density": {"method": "The volume that VASP's r²SCAN+rVV10 gave after the learned potential's quench.", "known_error": "It was about 4% under the measured density in 32 chalcogenide glasses and films.", "g_per_cm3": 3.95}, "thermal_conductivity": {"method": "Calculated by the harmonic theory of Allen and Feldman, in r²SCAN+rVV10 without spin, by our plane-wave PAW DFT code. That relaxed the cell's atoms again at its volume, to 0.003 eV/Å, and found its force constants by perturbation theory, at 300 eV and Γ. They were interpolated to 4×4×4 wavevectors, with the long-ranged forces of the Born charges. A mode's diffusivity sums its couplings to the others by the heat flux, and we gave that sum's delta function a Gaussian's standard deviation of 0.46 meV, which is four spacings of the lower half of the modes. The modes have Bose–Einstein statistics, and the structure is frozen at every temperature. Anharmonicity, the long free paths of sound waves, any electrons' heat and a film's interfaces are left out.", "known_error": "It usually reads low, and it failed its check on changes. For about 35 chalcogenide glasses and films at room temperature, it gave a median of about 0.75 of the measured value, and 0.6 to 1.15 for eight in ten. Most bulk selenides read about 0.7, as did Ge₂Sb₂Te₅, the best-measured film, while one laboratory's films and two Te-rich glasses mostly read high. It followed the changes among bulk Ge–Ga–Se glasses, but among like tellurides it did worse than assuming none. Other temperatures are unchecked, and many such glasses soften or crystallise below 600 K.", "at_300_k_w_per_m_k": 0.136, "along_x_y_and_z_at_300_k_w_per_m_k": [0.105, 0.16, 0.144], "by_temperature_w_per_m_k": {"100 K": 0.116, "150 K": 0.126, "200 K": 0.131, "250 K": 0.134, "300 K": 0.136, "400 K": 0.139, "500 K": 0.14, "600 K": 0.141}}, "dielectric_response": {"method": "Perturbation theory in r²SCAN+rVV10 by our DFT code, on one shifted k-point, with the ions' part from the harmonic modes at Γ. One soft mode can dominate that part in a cell.", "known_error": "These weren't checked against measurements, and defect levels in a quenched cell's gap can inflate them. In 99 chalcogenide cells the electronic constant was a median 6% above that of a method in VASP, and the static one 9%. In this cell, the program warned that the k-points may be too few for this response.", "electronic_dielectric_constant": 8.17, "static_dielectric_constant": 15.3, "mean_born_charges_e": {"S": -1.54, "Si": 2.57, "Te": -0.11}}, "run_times": ["r²SCAN+rVV10 relaxation, perturbation theory with a field and Allen–Feldman sums in our DFT code (100 atoms): 882 s on 16 vCPUs (AMD EPYC)."]}